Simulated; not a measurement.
{"formula": "MgAg4Sb2", "space_group": "R-3m", "property": "relaxed structure and formation energy", "method": {"name": "r²SCAN", "program": "dft", "known_error": "On compounds other than oxides and halides in our tests, it missed measured formation enthalpies by 0.06 eV per atom and volumes by 1.6% on average. Its competing phases and elements may have used any of our builds. Put on one zero, their energies agreed within 0.13 meV per atom in nine of ten, but about one magnetic run in fifty ended in another state."}, "notes": ["A learned potential took the relaxation's first steps, and DFT finished it. No distortion of lower symmetry was looked for, except any that an order of spins or orbitals brings, so the crystal may be unstable against one.", "The values with spin–orbit coupling rest on a further run, with no atom moved. All the others leave it out.", "The hull is built from a list of measured and predicted phases of these elements, in the same method. Most of those were relaxed by a learned potential and then loosely by DFT, which in a few left the potential's cell as it was.", "In our tests the cohesive energies of 22 transition metals missed by 0.4 eV per atom on average, and a compound carries its elements' errors in proportion.", "The states at the Fermi level are averaged over about 0.1 eV.", "A label such as Ag1 counts that element's sites, in the structure's order.", "The formation energy is relative to hcp Mg, fcc Ag and rhombohedral Sb.", "Our list of phases has no other structure of this formula, so none was compared."], "values": {"formation_energy_eV_per_atom": -0.036, "energy_above_hull_meV_per_atom": 87, "cohesive_energy_eV_per_atom": 2.65, "band_gap_eV": 0.0, "states_at_fermi_level_per_eV_per_atom": 0.21, "unenhanced_sommerfeld_coefficient_mJ_per_K2_per_mol_of_atoms": 0.5, "density_g_per_cm3": 7.9, "volume_Å3_per_atom": 21.01, "magnetic_order": "none", "formation_energy_with_spin_orbit_eV_per_atom": -0.035, "band_gap_with_spin_orbit_eV": 0.0, "states_at_fermi_level_with_spin_orbit_per_eV_per_atom": 0.21, "dimensions_of_bonding": 3, "is_polar": false, "nearest_neighbours_Å": {"Ag–Sb": 2.86, "Ag–Ag": 2.87, "Mg–Sb": 3.1}, "neighbours": {"Mg": "6 Sb at 3.10 Å and 8 Ag (2 at 3.30 and 6 at 3.61 Å)", "Ag1": "9 Ag (3 at 2.87, 3 at 2.92 and 3 at 3.37 Å), 4 Sb (1 at 2.88 and 3 at 3.26 Å) and 1 Mg at 3.30 Å", "Ag2": "3 Sb at 2.86 Å, 7 Ag (3 at 2.87, 1 at 2.92 and 3 at 3.37 Å) and 3 Mg at 3.61 Å", "Sb": "7 Ag (3 at 2.86, 1 at 2.88 and 3 at 3.26 Å) and 3 Mg at 3.10 Å"}, "lowest_mixture_of_other_formulas": [{"formula": "Ag", "share_of_atoms": 0.571}, {"formula": "Mg3Sb2", "space_group": "Ia-3", "share_of_atoms": 0.238, "formation_energy_eV_per_atom": -0.517, "structure_is_from": "the Materials Project"}, {"formula": "Sb", "share_of_atoms": 0.191}], "energy_above_that_mixture_meV_per_atom": 87}, "structure": {"cell": {"a": 4.707, "c": 22.99}, "sites": [["Mg", "3a", 0, 0, 0], ["Ag", "6c", 0, 0, 0.1434], ["Ag", "6c", 0, 0, 0.4366], ["Sb", "6c", 0, 0, 0.2686]], "relaxed_in": "r²SCAN", "before_relaxation": {"source": "a guess, made by putting other elements into another crystal's structure, and relaxing or resizing it with learned potentials", "space_group": "R-3m", "cell": {"a": 4.727, "c": 22.613}, "sites": [["Mg", "3a", 0, 0, 0], ["Ag", "6c", 0, 0, 0.1399], ["Ag", "6c", 0, 0, 0.435], ["Sb", "6c", 0, 0, 0.2672]]}}, "notes_on_the_results": {"notes": ["The Mg₃Sb₂ in the mixture lies 21 meV per atom below its usual form, which is in space group P-3m1 (COD 1539534).", "The relaxed crystal is itself among the listed phases, one built by analogy with a form of SrAg₄Sb₂.", "No lower state came from starting with parallel spins.", "Its electrons could fill whole bands, but these overlap the next by at least 0.70 eV."]}, "run_times": {"relaxation_and_ground_state": ["The learned potential PET-MAD, first guess at the structure, which DFT may not use (7 atoms): 14 s on 4 vCPUs (AMD EPYC).", "r²SCAN single point, 5 runs (7 atoms): from 9 s (64 k-points, spin-polarised) to 22 s (784 k-points) on 4 vCPUs (AMD EPYC), summing to 71 s.", "r²SCAN relaxation (7 atoms, 256 k-points, 6 steps): 20 s on 4 vCPUs (AMD EPYC).", "r²SCAN relaxation (7 atoms, 784 k-points, 6 steps): 13 s on 16 vCPUs (AMD EPYC).", "r²SCAN single point with band energies (7 atoms, 338 k-points, bands at 154 k-points): 24 s on 4 vCPUs (AMD EPYC).", "r²SCAN single point with density of states (7 atoms, 108 k-points, 864-point k-mesh for the density of states): 17 s on 4 vCPUs (AMD EPYC).", "r²SCAN+SOC single point with density of states (7 atoms, 108 k-points, 864-point k-mesh for the density of states): 15 s on 16 vCPUs (AMD EPYC).", "Together these used 17 vCPU-minutes."]}}